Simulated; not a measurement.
{"formula": "RhIrPt2", "space_group": "Pmm2", "property": "plasma frequency and Fermi velocity", "method": {"name": "r²SCAN", "program": "The DFT code and BoltzTraP2 26.3.1", "known_error": "In our tests on 28 metals, its plasma frequencies missed the measured ones by 13% in the median and were mostly too high, most of all in the magnets Fe and FeSn, at 1.7 and 2.6 times the measured."}, "notes": ["BoltzTraP2 interpolated the bands from 1395 irreducible k-points. The sums over the Fermi surface are at 300 K, without spin–orbit coupling. The plasma frequency is Drude's, unscreened. All electrons are taken to have one mean free path λ, which isn't calculated. Correlations that make electrons heavier are left out."], "structure": {"cell": {"a": 2.748, "b": 3.865, "c": 5.505}, "sites": [["Rh", "1a", 0, 0, 0], ["Ir", "1d", 0.5, 0.5, 0.2345], ["Pt", "1a", 0, 0, 0.4858], ["Pt", "1d", 0.5, 0.5, 0.7454]], "relaxed_in": "r²SCAN", "starting_structure": "a calculated one from the Alexandria database"}, "values": {"plasma_frequency_eV": 6.59, "rms_fermi_velocity_1e5_m_per_s": 4.39, "resistivity_times_mean_free_path_1e-16_ohm_m2": 5.38, "lowest_plasma_frequency_eV": 5.9, "highest_plasma_frequency_eV": 6.96, "resistivity_times_mean_free_path_along_best_axis_1e-16_ohm_m2": 4.76, "resistivity_times_mean_free_path_along_worst_axis_1e-16_ohm_m2": 6.41}, "ground_state": {"method": "r²SCAN", "program": "dft", "energy_above_hull_meV_per_atom": 36, "magnetic_order": "none"}, "notes_on_the_results": {"notes": ["The plasma frequency is 6.96 eV along a, 6.85 along c and 5.90 along b, with a root mean square of 6.59. On their own k-mesh, these sums have 1.26 states per eV and atom at the Fermi level.", "The resistivity times λ is 4.76 × 10⁻¹⁶ Ω m² along a, 5.23 along c and 6.41 along b, with a harmonic mean of 5.38."]}, "run_times": {"this_property": ["r²SCAN single point with band energies, 4 runs (4 atoms, 700 k-points): from 27 s (bands at 212 k-points) to 32 s (bands at 320 k-points) on 4 vCPUs (Intel Xeon), summing to 2.0 min.", "r²SCAN single point with band energies (4 atoms, 700 k-points, bands at 1,395 k-points): 15 s on 16 vCPUs (Intel Xeon).", "BoltzTraP2, band interpolation and Boltzmann transport, 3 runs (4 atoms): from 12 s (10 bands, 212 irreducible k-points) to 20 s (10 bands, 1,395 irreducible k-points) on 4 vCPUs (Intel Xeon), summing to 46 s.", "Together these used 15 vCPU-minutes."]}}